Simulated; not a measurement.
{"formula": "MgPd5Ga", "space_group": "P4/mmm", "property": "relaxed structure and formation energy", "method": {"name": "r²SCAN", "program": "dft", "known_error": "On alloys and other crystals with few anions or none in our tests, it missed measured formation enthalpies by 0.05 eV per atom and volumes by 1.5% on average. Its competing phases and elements may have used any of our builds. Put on one zero, their energies agreed within 0.13 meV per atom in nine of ten, but about one magnetic run in fifty ended in another state."}, "notes": ["A learned potential took the relaxation's first steps, and DFT finished it. No distortion of lower symmetry was looked for, except any that an order of spins or orbitals brings, so the crystal may be unstable against one.", "The hull is built from a list of measured and predicted phases of these elements, in the same method. Most of those were relaxed by a learned potential and then loosely by DFT, which in a few left the potential's cell as it was.", "In our tests the cohesive energies of 22 transition metals missed by 0.4 eV per atom on average, and a compound carries its elements' errors in proportion.", "The states at the Fermi level are averaged over about 0.1 eV.", "A label such as Pd1 counts that element's sites, in the structure's order.", "The formation energy is relative to hcp Mg, fcc Pd (ferromagnetic in r²SCAN, unlike the real metal; the moments lower that metal by about 10 meV per Pd atom) and α-Ga.", "Our list of phases has no other structure of this formula, so none was compared."], "structure": {"cell": {"a": 4.079, "c": 6.643}, "sites": [["Mg", "1a", 0, 0, 0], ["Pd", "1c", 0.5, 0.5, 0], ["Pd", "4i", 0, 0.5, 0.2818], ["Ga", "1d", 0.5, 0.5, 0.5]], "relaxed_in": "r²SCAN", "before_relaxation": {"source": "a calculated one from the Alexandria database", "space_group": "P4/mmm", "cell": {"a": 4.141, "c": 6.644}, "sites": [["Mg", "1a", 0, 0, 0], ["Pd", "1c", 0.5, 0.5, 0], ["Pd", "4i", 0, 0.5, 0.2811], ["Ga", "1d", 0.5, 0.5, 0.5]]}}, "values": {"formation_energy_eV_per_atom": -0.478, "energy_above_hull_meV_per_atom": 76, "cohesive_energy_eV_per_atom": 4.06, "band_gap_eV": 0.0, "states_at_fermi_level_per_eV_per_atom": 0.43, "unenhanced_sommerfeld_coefficient_mJ_per_K2_per_mol_of_atoms": 1.02, "density_g_per_cm3": 9.41, "volume_Å3_per_atom": 15.79, "magnetic_order": "none", "dimensions_of_bonding": 3, "is_polar": false, "nearest_neighbours_Å": {"Pd–Ga": 2.5, "Mg–Pd": 2.77, "Pd–Pd": 2.77}, "neighbours": {"Mg": "12 Pd (8 at 2.77 and 4 at 2.88 Å) [cuboctahedron]", "Pd1": "8 Pd at 2.77 Å and 4 Mg at 2.88 Å [cuboctahedron]", "Pd2": "2 Ga at 2.50 Å (109° apart), 2 Mg at 2.77 Å and 7 Pd (2 at 2.77, 4 at 2.88 and 1 at 2.90 Å)", "Ga": "8 Pd at 2.50 Å [cube]"}, "lowest_mixture_of_other_formulas": [{"formula": "Mg2Pd5Ga", "space_group": "Pbam", "share_of_atoms": 0.391, "formation_energy_eV_per_atom": -0.704, "structure_is_from": "Alexandria"}, {"formula": "Pd13Ga5", "space_group": "C2/m", "share_of_atoms": 0.338, "formation_energy_eV_per_atom": -0.558, "structure_is_from": "the Materials Project"}, {"formula": "MgPd5", "space_group": "Cmmm", "share_of_atoms": 0.271, "formation_energy_eV_per_atom": -0.334, "structure_is_from": "Alexandria"}], "energy_above_that_mixture_meV_per_atom": 76}, "notes_on_the_results": {"notes": ["No lower state came from starting with parallel spins."]}, "run_times": {"relaxation_and_ground_state": ["The learned potential PET-MAD, first guess at the structure, which DFT may not use (7 atoms): 12 s on 4 vCPUs (AMD EPYC).", "r²SCAN single point, 5 runs (7 atoms): from 5 s (294 k-points, light settings) to 14 s (810 k-points) on 4 vCPUs, summing to 47 s.", "r²SCAN relaxation (7 atoms, 384 k-points, 11 steps): 15 s on 4 vCPUs (AMD EPYC).", "r²SCAN relaxation (7 atoms, 810 k-points, 7 steps): 11 s on 16 vCPUs (AMD EPYC).", "r²SCAN single point with band energies (7 atoms, 384 k-points, bands at 193 k-points): 16 s on 4 vCPUs (AMD EPYC).", "Together these used 8.9 vCPU-minutes."]}}